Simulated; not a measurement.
{"formula": "La(H2PO2)3", "space_group": "P-1", "property": "band gap", "method": {"name": "HSE06, without phonons or spin–orbit coupling, but for the values that name the coupling", "program": "dft"}, "values": {"band_gap_eV": 7.0, "gap_type": "direct", "valence_top_at": "Γ", "conduction_bottom_at": "Γ", "least_direct_gap_eV": 7.0, "band_gap_with_spin_orbit_eV": 6.94}, "structure": {"cell": {"a": 6.783, "b": 7.097, "c": 8.862, "alpha": 82.21, "beta": 74.59, "gamma": 71.83}, "sites": [["La", "2i", 0.2288, 0.4203, 0.1441], ["H", "2i", 0.1241, 0.8469, 0.6756], ["H", "2i", 0.1551, 0.9366, 0.8975], ["H", "2i", 0.2927, 0.8232, 0.3349], ["H", "2i", 0.2966, 0.4121, 0.5577], ["H", "2i", 0.3334, 0.0917, 0.5604], ["H", "2i", 0.399, 0.1401, 0.8107], ["P", "2i", 0.1784, 0.2785, 0.5628], ["P", "2i", 0.2204, 0.7756, 0.802], ["P", "2i", 0.3969, 0.8624, 0.1792], ["O", "2i", 0.0166, 0.2873, 0.7191], ["O", "2i", 0.0951, 0.3086, 0.4165], ["O", "2i", 0.1245, 0.612, 0.893], ["O", "2i", 0.2814, 0.0651, 0.1198], ["O", "2i", 0.4271, 0.6875, 0.0834], ["O", "2i", 0.4601, 0.7159, 0.7403]], "relaxed_in": "r²SCAN", "starting_structure": "a measured one from the Crystallography Open Database"}, "ground_state": {"method": "r²SCAN", "program": "dft", "energy_above_hull_meV_per_atom": 48, "band_gap_eV": 5.53, "magnetic_order": "none"}, "notes_on_the_results": {"notes": ["The gap with spin–orbit coupling is HSE06's, less the 0.06 eV that the coupling takes from the gap in r²SCAN on this structure."], "on_the_method": {"known_error": "In our tests on 19 crystals other than halides to which it gave over 6 eV, HSE06 missed the measured gap, mostly an edge of absorption, by 0.65 eV on average, and was usually too narrow."}}, "run_times": {"this_property": ["HSE06 single point with band energies (32 atoms, 18 k-points, bands at 8 k-points): 20 s on 16 vCPUs (AMD EPYC).", "r²SCAN+SOC single point with band energies (32 atoms, 32 k-points, with a search for the band edges over many further k-points): 28 s on 16 vCPUs (AMD EPYC).", "Together these used 13 vCPU-minutes.", "Of these, the runs added for a study of the band edges with spin–orbit coupling (methods run: r²SCAN+SOC) used 7.5 vCPU-minutes.", "A calculation may also rest on runs that weren't added for it."]}}